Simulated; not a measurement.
{"formula": "Nb6MnSn", "space_group": "Pm-3", "property": "orbital make-up of the electronic states", "method": {"name": "r²SCAN, with Löwdin's projections of the states", "program": "our DFT code", "known_error": "In our tests on 61 crystals, our DFT code and VASP agreed within 0.05 eV on a centre and 1 point on a share nine times in ten, but another choice of orbitals often changes a share by 10 to 60% of itself, and typically moves a centre by 0.1 eV, or by 0.3 for an early metal's d and 0.7 for a metal's p."}, "notes": ["Our DFT code projects the states on free atoms' orbitals, made orthogonal by Löwdin's method, and our own script averages over energy, so counts and shares are approximate.", "A shell's centre is the mean energy of the middle 80% of its filled states, over all its element's atoms, and its marks are the means around their 10% and 90% points. Its count includes its share of the bonds, so a formally empty shell has one too.", "Energies are from the Fermi level, and states are counted down to −12 eV, or −17 for Nb 4d, Sn 5s and Sn 5p. A shell may have gaps between its marks, so its centre is a mean and needn't be a level. Weight in a distant band can pull a mark far out, and the centre too.", "Densities of states are of both spins, and are converged to about 5%, except beside narrow peaks and in dips. Those at the Fermi level are averaged over about 0.1 eV, so beside a steep edge they take in its tail.", "The rest of the states lies in shells that aren't named, such as most elements' outer s, or in no orbital, as between the atoms. Most metals' empty p shells aren't projected on, so their neighbours' counts and shares take in part of that weight.", "These states are calculated without spin–orbit coupling, which would split Sn 5p.", "The remaining notes are on the crystal's structure and ground state.", "r²SCAN can give a metal moments that are too large, or that the real one lacks, and can choose the wrong order."], "values": {"filled_shells": {"Nb 4d": {"electrons_per_atom": 4.3, "centre_eV": -1.98, "lower_mark_eV": -4.0, "upper_mark_eV": -0.5}, "Mn 3d": {"electrons_per_atom": 5.5, "centre_eV": -2.82, "lower_mark_eV": -3.7, "upper_mark_eV": -1.0}, "Sn 5s": {"electrons_per_atom": 1.2, "centre_eV": -8.64, "lower_mark_eV": -9.1, "upper_mark_eV": -5.4}, "Sn 5p": {"electrons_per_atom": 2.8, "centre_eV": -3.47, "lower_mark_eV": -4.9, "upper_mark_eV": -1.3}}, "states_at_the_fermi_level_per_eV_per_atom": 0.9, "mean_states_per_eV_per_atom_in_ranges_from_the_fermi_level": {"−1.5 to 0 eV": 1.02, "−0.3 to 0 eV": 0.79, "0 to 0.3 eV": 0.9, "0 to 1.5 eV": 0.76}, "shares_at_the_fermi_level_percent": {"Nb 4d": 83, "Mn 3d": 7, "Sn 5p": 2, "the rest": 8}, "states_at_the_fermi_level_per_eV_per_atom_of_its_element": {"Nb 4d": 0.99, "Mn 3d": 0.5, "Sn 5s": 0.023, "Sn 5p": 0.14}}, "structure": {"cell": {"a": 5.237}, "sites": [["Nb", "6f", 0.2418, 0, 0.5], ["Mn", "1a", 0, 0, 0], ["Sn", "1b", 0.5, 0.5, 0.5]], "relaxed_in": "r²SCAN", "starting_structure": "a calculated one from the Alexandria database"}, "ground_state": {"method": "r²SCAN", "program": "our DFT code", "energy_above_hull_meV_per_atom": 14, "magnetic_order": "ferromagnetic"}, "notes_on_the_results": {"notes": ["Within 1.5 eV of the Fermi level the density of states, per eV and atom and averaged over about 0.1 eV, is highest (1.37) at −1.00 eV. It stays above half of that from −2.68 to +0.83 eV, which reaches beyond those 1.5 eV. Within 1.5 eV of the Fermi level it is lowest (0.49) at +1.10 eV."]}, "run_times": {"this_property": ["Our DFT code, r²SCAN single point with density of states (8 atoms, 7×7×7 k-mesh, 13×13×13 k-mesh for the density of states, spin-polarised): 21 s on 16 vCPUs (AMD EPYC)."]}}